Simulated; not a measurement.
{"formula": "Zr6Ir5Pd", "space_group": "P2/m", "property": "electric field gradients and quadrupole couplings", "method": {"name": "r²SCAN", "program": "our DFT code", "known_error": "These runs use's own PAW data, which differ from the ground state's."}, "notes": ["The gradients are for atoms at rest. Vzz is the tensor's principal value of largest size. A coupling is the size of eQVzz/h, for the isotope's tabulated quadrupole moment Q (Stone, IAEA, INDC(NDS)-0833, 2021). A site's number counts its element's sites in the structure's order.", "Spin–orbit coupling is left out, which can move the gradients at and beside Ir. In our tests it moved some heavy elements' by next to nothing, and Bi's in Bi₂Se₃ by over half."], "caution": "Some of these results are doubtful; see the notes after them.", "values": {"sites": {"Zr1": {"Vzz_1e21_V_per_m2": 3.53, "asymmetry": 0.03, "isotope": "91Zr", "quadrupole_coupling_size_MHz": 15.0, "highest_NQR_line_MHz": 4.5}, "Zr2": {"Vzz_1e21_V_per_m2": 2.77, "asymmetry": 0.13, "isotope": "91Zr", "quadrupole_coupling_size_MHz": 11.8, "highest_NQR_line_MHz": 3.52}, "Ir1": {"Vzz_1e21_V_per_m2": 7.54, "asymmetry": 0.25, "Vzz_axis": "at 50° to its shortest bond (to Zr)", "isotope": "191Ir", "quadrupole_coupling_size_MHz": 149, "highest_NQR_line_MHz": 75.1}, "Ir2": {"Vzz_1e21_V_per_m2": -9.52, "asymmetry": 0.17, "Vzz_axis": "towards a neighbouring Ir", "isotope": "191Ir", "quadrupole_coupling_size_MHz": 188, "highest_NQR_line_MHz": 94.4}, "Ir3": {"Vzz_1e21_V_per_m2": -7.78, "asymmetry": 0.71, "Vzz_axis": "along its bonds to Ir and Pd", "isotope": "191Ir", "quadrupole_coupling_size_MHz": 153, "highest_NQR_line_MHz": 83.0}, "Pd": {"Vzz_1e21_V_per_m2": -6.75, "asymmetry": 0.05, "isotope": "105Pd", "quadrupole_coupling_size_MHz": 108, "highest_NQR_line_MHz": 32.3}}}, "structure": {"cell": {"a": 4.591, "b": 6.817, "c": 7.066, "beta": 103.61}, "sites": [["Zr", "2i", 0, 0.2471, 0], ["Zr", "4o", 0.328, 0.2492, 0.6654], ["Ir", "1d", 0.5, 0, 0], ["Ir", "2m", 0.1756, 0, 0.3398], ["Ir", "2n", 0.1701, 0.5, 0.3288], ["Pd", "1e", 0.5, 0.5, 0]], "relaxed_in": "r²SCAN", "starting_structure": "a calculated one from the Alexandria database"}, "ground_state": {"method": "r²SCAN", "program": "our DFT code", "energy_above_hull_meV_per_atom": 99, "magnetic_order": "none"}, "notes_on_the_results": {"notes": ["At Ir1, a coarser mesh of k-points changes the gradient by 8%.", "At Ir2, a coarser mesh of k-points changes the gradient by 6%.", "At Ir3, a coarser mesh of k-points changes the gradient by 5%.", "By Löwdin's projections in our DFT code, Ir1's d orbitals hold 8.02 electrons, and dxy + dx²−y² − (dxz + dyz)/2 − dz² is −0.08, with z along the axis of Vzz; Ir2's d orbitals hold 8.04 electrons, and dxy + dx²−y² − (dxz + dyz)/2 − dz² is +0.07, with z along the axis of Vzz; Ir3's d orbitals hold 8.02 electrons, and dxy + dx²−y² − (dxz + dyz)/2 − dz² is +0.06, with z along the axis of Vzz. These counts move charge from anions to cations, so they compare only between sites with like neighbours, and to about 0.03 electron. A positive imbalance makes Vzz more positive, but uneven p orbitals, which aren't counted, often outweigh it.", "The gradient at Pd is what is left of large parts that cancel. In our repeats of gradients over 0.3 × 10²¹ V/m² that passed our other checks, our DFT code's and VASP's sizes differed by over a quarter at 3 of 36 sites of Pd.", "The gradient at Ir1, Ir2 and Ir3 is less sure than the known error says.", "At Zr1, Zr2 and Pd, a coarser mesh of k-points may change the gradient by up to a quarter, or by 0.04 × 10²¹ V/m² where it is small."]}, "run_times": {"this_property": ["Our DFT code, r²SCAN single point with electric field gradients (12 atoms, 896 k-points): 40 s on 16 vCPUs (Intel Xeon).", "Our DFT code, r²SCAN single point with electric field gradients on a coarser k-mesh as a check (12 atoms, 440 k-points): 1.7 min on 4 vCPUs (Intel Xeon).", "Our DFT code, r²SCAN single point (12 atoms, 440 k-points): 31 s on 16 vCPUs (Intel Xeon).", "Together these used 26 vCPU-minutes."]}}